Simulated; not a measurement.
{"reaction": "ZnI2 → ZnI + I", "what": "Loss of I from zinc diiodide as a radical, in the gas", "about": "Each species is calculated as one uncharged molecule in vacuum, in its lowest form found, whatever its form in a real solid, liquid or vapour. Molecules are chosen to fill series, and some have never been made.", "series": ["Loss of I from MI2 as a radical, in the gas", "Loss of X from ZnIX as a radical, in the gas", "Loss of X from ZnX2 as a radical, in the gas", "Loss of I from ZnIZ as a radical, in the gas"], "method": {"program": "The DFT code, in Gaussian basis sets, with all electrons and scalar relativity (X2C).", "structures": "Shapes, conformers and spins were searched with the learned potential OrbMol-v2. The lowest few of each spin were then relaxed in PBE0-D3(BJ), which also gave the harmonic vibrations. That used x2c-TZVPPall on C and H, and the energies' basis on other atoms.", "energies": "Single points on those structures, each with a search for lower electronic states, in x2c-TZVPPall (quadruple zeta from K on) with added diffuse functions, and with no counterpoise correction. Open shells are unrestricted, and so is a singlet where that lowers it. Each species has the spin that is lowest in ωB97M-V, which is the main method. ωB97M(2) is a double hybrid.", "CCSD(T)": "On restricted Hartree–Fock orbitals, in x2c-TZVPPall, plus MP2's change on going to x2c-QZVPPall with added diffuse functions. Hf to Hg instead have cc-pwCVTZ-PP and cc-pwCVQZ-PP, with core potentials. The valence is correlated, with any shells just under it, and the rest is frozen. It isn't extrapolated to a complete basis.", "thermal_terms": "An ideal gas at 1 bar, of rigid rotors with PBE0-D3(BJ)'s unscaled harmonic vibrations. The entropy of modes under about 100 cm⁻¹ is damped by Grimme's formula. Only one conformer counts, so entropies and free energies of floppy molecules are rough. All the methods share these terms, and the spin–orbit shift.", "charges_and_bond_orders": "Intrinsic charges and spin populations come from the DFT code's own form of intrinsic atomic orbitals, and bond orders are Wiberg–Mayer indices in similar orbitals.", "spin_orbit_coupling": "Its shift is that of self-consistent two-component PBE0, in a triple-zeta basis with spin–orbit core potentials on heavy atoms. A light degenerate radical has its first-order lowering instead, and a free F, Cl or Br atom has its hydride's shift plus that lowering (an atom's from the DFT code's built-in PBE atom)."}, "check_against_measurements": "On 36 measured main-group bond enthalpies (nearly all to H, halogens or alkyls, and none of them to Ga or In), ωB97M-V is off by a mean of 10 kJ/mol (3.1%), and passes the marks that were set beforehand. Its changes between like molecules are 18% off, and 40 of the 40 clear ones have the right sign. The other methods' mean errors are PBE0-D3(BJ) 4.7% on 39, r²SCAN-D4 5.4% on 39, ωB97M(2) 3.3%, CCSD(T) 3.3% on 38. Cases that the two ωB97M functionals were probably fitted to don't count for those.", "check_of_the_search": "Of 139 random reactions that were searched again, with 2.5 times the effort and other random starts, 0 of 263 species and 2 of 32 saddles came out over 4 kJ/mol lower. The largest fall in a barrier was 41 kJ/mol (13%). The reaction enthalpies moved by a mean of 0.1 kJ/mol (0.04%). That leaves out 1 whose repeat hadn't ended.", "products_less_reactants": {"enthalpy_at_298_K_kJ_per_mol": {"ωB97M-V": 298.9, "PBE0-D3(BJ)": 303.1, "r²SCAN-D4": 303.1, "ωB97M(2)": 313.5, "CCSD(T)": 314.7}, "agreement": "The 5 values agree on its sign. They span 16 kJ/mol, or 5% of ωB97M-V's.", "its_parts_kJ_per_mol": {"ωB97M-V electronic energy": 332.9, "spin–orbit shift": -32.2, "PBE0-D3(BJ) zero-point energy": -2.5, "heating to 298 K": 0.8}, "PBE0-D3(BJ)_entropy_at_298_K_J_per_mol_K": 136, "ωB97M-V_Gibbs_energy_at_1_bar_kJ_per_mol": {"298 K": 258, "500 K": 229, "700 K": 200}, "D3(BJ)_dispersion's_part_of_PBE0's_value_kJ_per_mol": 5.0}, "the_broken_bond_in_PBE0-D3(BJ)": {"ligand": "I", "distances_Å": {"Zn–I": 2.396}, "bond_order": 0.58, "relaxed_force_constant_N_per_m": 184, "ligand's_intrinsic_charge_e": -0.58, "ligand's_Bader_charge_e": -0.39, "electronic_energy_to_part_the_unrelaxed_fragments_kJ_per_mol": 339, "their_relaxation_afterwards_kJ_per_mol": {"the rest": -4, "the ligand": 0}}, "ceilings_on_the_rate": {"method": "A rough ceiling, as no path was searched: the equilibrium constant, times the rate at which the two products would rejoin if every collision of hard spheres 5 Å across did so, and at most kT/h. A barrier to rejoining, a change of spin or the need to line up makes the real rate lower, perhaps by powers of ten. It's the forward rate alone, in the high-pressure limit, so a small molecule at a reactor's pressure can be far slower, and a surface far faster. The rates aren't checked against measurements, and an error of 10 kJ/mol changes one 8-fold at 300 °C. The methods share their entropies, whose error can be tenfold too, and isn't in the spread.", "200 °C": {"log10_of_the_rate_per_s": {"ωB97M-V": -16.1, "PBE0-D3(BJ)": -16.6, "r²SCAN-D4": -16.6, "ωB97M(2)": -17.7, "CCSD(T)": -17.8}, "spread_across_methods_in_powers_of_ten": 1.7, "in_ωB97M-V": {"set_by": "the products' parting", "ΔH_kJ_per_mol": 298, "log10_of_the_prefactor_of_exp(−ΔH/RT)_per_s": 16.8}}, "300 °C": {"log10_of_the_rate_per_s": {"ωB97M-V": -10.3, "PBE0-D3(BJ)": -10.7, "r²SCAN-D4": -10.7, "ωB97M(2)": -11.6, "CCSD(T)": -11.8}, "spread_across_methods_in_powers_of_ten": 1.4, "in_ωB97M-V": {"set_by": "the products' parting", "ΔH_kJ_per_mol": 298, "log10_of_the_prefactor_of_exp(−ΔH/RT)_per_s": 16.8}}, "400 °C": {"log10_of_the_rate_per_s": {"ωB97M-V": -6.3, "PBE0-D3(BJ)": -6.6, "r²SCAN-D4": -6.6, "ωB97M(2)": -7.4, "CCSD(T)": -7.5}, "spread_across_methods_in_powers_of_ten": 1.2, "in_ωB97M-V": {"set_by": "the products' parting", "ΔH_kJ_per_mol": 298, "log10_of_the_prefactor_of_exp(−ΔH/RT)_per_s": 16.8}}}, "species": [{"species": "ZnI2", "name": "zinc diiodide", "formula": "I2Zn", "spin": "singlet", "starts_relaxed": {"by the learned potential": 8, "by DFT, until clearly higher": 3}, "in_PBE0-D3(BJ)": {"bonds_to_the_centre": [{"ligand": "I", "count": 2, "distances_Å": {"Zn–I": 2.396}, "bond_order": 0.58, "relaxed_force_constant_N_per_m": 184, "ligand's_intrinsic_charge_e": -0.58}], "angles_degrees": {"I–Zn–I": [180]}, "centre's_charge_e": {"intrinsic": 1.16, "Bader": 0.79}, "dipole_moment_D": 0.0, "highest_filled_level_eV": -7.86, "orbital_gap_eV": 5.98, "zero_point_energy_kJ_per_mol": 3.8, "entropy_at_298_K_J_per_mol_K": 309, "strongest_harmonic_infrared_bands_[cm⁻¹,km/mol]": [[344, 49]], "atoms_Å": "Zn 0.000 0.000 0.000; I 2.240 -0.206 0.824; I -2.240 0.205 -0.824"}}, {"species": "ZnI", "name": "zinc monoiodide", "formula": "IZn", "spin": "doublet", "⟨S²⟩_in_ωB97M-V": 0.756, "starts_relaxed": {"by the learned potential": 8, "by DFT, until clearly higher": 1}, "in_PBE0-D3(BJ)": {"bonds_to_the_centre": [{"ligand": "I", "count": 1, "distances_Å": {"Zn–I": 2.491}, "bond_order": 0.6, "relaxed_force_constant_N_per_m": 120, "ligand's_intrinsic_charge_e": -0.66}], "centre's_charge_e": {"intrinsic": 0.66, "Bader": 0.42}, "centre's_intrinsic_spin_population": 0.66, "dipole_moment_D": 2.27, "highest_filled_level_eV": -6.36, "orbital_gap_eV": 2.77, "zero_point_energy_kJ_per_mol": 1.3, "entropy_at_298_K_J_per_mol_K": 264, "strongest_harmonic_infrared_bands_[cm⁻¹,km/mol]": [[217, 15]], "atoms_Å": "Zn 0.000 0.000 0.000; I 0.054 0.879 2.330"}}, {"species": "I", "name": "iodine atom", "formula": "I", "smiles": "[I]", "spin": "doublet", "⟨S²⟩_in_ωB97M-V": 0.753}], "run_times": ["search over shapes, conformers and spins, with the learned potential OrbMol-v2, 2 runs (2 to 3 atoms): 8 to 12 s each on 4 vCPUs (Intel Xeon).", "PBE0-D3(BJ) relaxations and vibrations, in the DFT code, 3 runs (1 to 3 atoms): 6 to 304 s each on 4 vCPUs (AMD EPYC).", "single points in four functionals, with PBE0's charges and bond orders, in the DFT code, 3 runs (1 to 3 atoms): 7 to 68 s each on 4 vCPUs (AMD EPYC).", "PBE0 single points without and with spin–orbit coupling, in the DFT code, 3 runs (1 to 3 atoms): 4 to 18 s each on 4 vCPUs (AMD EPYC).", "CCSD(T) in a triple-zeta basis, and MP2 in a quadruple-zeta one, in the DFT code (3 atoms): 14 s on 8 vCPUs (AMD EPYC).", "CCSD(T) in a triple-zeta basis, and MP2 in a quadruple-zeta one, in the DFT code, 2 runs (1 to 2 atoms): 5 to 27 s each on 4 vCPUs (AMD EPYC).", "PBE0-D3(BJ) single points of the two unrelaxed fragments, in the DFT code (2 atoms): 9 s on 4 vCPUs (AMD EPYC)."]}